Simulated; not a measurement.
{"formula": "Sr3Fe2TiO9", "space_group": "P4/mmm", "property": "Bader charges", "method": {"name": "r²SCAN+U (U = 2.5 eV on Fe and 1.4 eV on Ti), with Bader's analysis of the density", "program": "our DFT code", "known_error": "In our tests on over 100 crystals, our DFT code's and VASP's mean charges of an element differed by 0.01 e in the median, and by about 0.3 e at most, in perchlorates, where our DFT code's match a calculation with all the electrons."}, "notes": ["Sites are numbered by element in the order of the structure's list, and are given only where an element's atoms differ by 0.05 e or more.", "A Bader charge is not an oxidation state: in a salt it's usually smaller, and in an alloy it also counts how the atoms share the space.", "Our own script averages the atoms' charges, and gives any maximum of the density on a bond between two like atoms of a non-metal or metalloid to those atoms.", "Electrons between the atoms, as in an electride, count as an atom's unless the density has a maximum there.", "The remaining notes are on the crystal's structure and ground state.", "r²SCAN+U can choose the wrong magnetic order, or give one to a crystal that really has none."], "caution": "The crystal's structure or ground state is in some doubt; see the notes after the results.", "structure": {"cell": {"a": 3.875, "c": 11.594}, "sites": [["Sr", "1a", 0, 0, 0], ["Sr", "2g", 0, 0, 0.3294], ["Fe", "2h", 0.5, 0.5, 0.1655], ["Ti", "1d", 0.5, 0.5, 0.5], ["O", "1c", 0.5, 0.5, 0], ["O", "2e", 0, 0.5, 0.5], ["O", "2h", 0.5, 0.5, 0.3309], ["O", "4i", 0, 0.5, 0.1652]], "relaxed_in": "r²SCAN+U (U = 2.5 eV on Fe and 1.4 eV on Ti)", "starting_structure": "a calculated one, made by putting other elements into a structure from the Materials Project or the Crystallography Open Database and relaxing it with the learned potential PET-OMat"}, "values": {"mean_charges_e": {"Sr": 1.63, "Fe": 1.97, "Ti": 2.37, "O": -1.24}, "charges_of_unlike_sites_e": {"O1": -1.19, "O2": -1.32, "O3": -1.27, "O4": -1.21}, "mean_basin_volumes_Å3": {"Sr": 15.2, "Fe": 6.7, "Ti": 6.5, "O": 12.1}}, "ground_state": {"method": "r²SCAN+U", "program": "our DFT code", "energy_above_hull_meV_per_atom": 5, "magnetic_order": "ferromagnetic"}, "notes_on_the_results": {"notes": ["The remaining notes are on the crystal's structure and ground state.", "The Fe ions lie on a symmetry axis and, by a rough count from the net moment, may have their d level partly filled, and no run started from a Jahn–Teller distortion that alternates from ion to ion. So r²SCAN+U could have missed a gap that needs such a distortion, or an order of the orbitals or charges.", "The crystal comes out as a metal with its U, which suits insulators: a U favours moments, and an order of charges or orbitals that would open a gap can be missed."]}, "run_times": {"this_property": ["Our DFT code, r²SCAN+U single point with Bader charges (15 atoms, 1,024 k-points, spin-polarised): 45 s on 16 vCPUs (AMD EPYC)."]}}